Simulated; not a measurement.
{"formula": "NaOsO3", "space_group": "Pnma", "property": "the elastic constants, and the bulk, shear and Young's moduli", "method": {"name": "small strains, starting from the crystal as relaxed in vdW-DF3-opt2", "program": "VASP 6.6.1", "run_in": "vdW-DF3-opt2", "as_run": ["VASP strained the relaxed crystal, in vdW-DF3-opt2."], "in_general": "The cell is strained slightly along each independent direction, its atoms are relaxed, and the elastic constants are read from the stresses, in the ground state's own method and magnetic order. The moduli are Hill's means for a dense polycrystal at 0 K. They say how a perfect crystal gives at first, and nothing of when it yields or breaks. Our DFT code, VASP or ABINIT gives the forces and stresses, and our own scripts fit the constants to them. Outside our DFT code they also relax the atoms, and they correct VASP's stress for its cutoff.", "caveats": ["The ground state's runs didn't search the filling of the open d or f shell, so a state of lower energy, perhaps with a gap, may have been missed."]}, "notes": ["VASP strained the relaxed crystal, in vdW-DF3-opt2."], "structure": {"cell": {"a": 5.385, "b": 7.563, "c": 5.316}, "sites": [["Na", "4c", 0.0416, 0.25, 0.4889], ["Os", "4a", 0, 0, 0], ["O", "4c", 0.4884, 0.25, 0.5883], ["O", "8d", 0.2073, 0.5443, 0.7056]], "relaxed_in": "vdW-DF3-opt2", "starting_structure": "a calculated one from the Materials Project"}, "values": {"bulk_modulus_in_GPa": 161, "shear_modulus_in_GPa": 92, "Young's_modulus_in_GPa": 231}, "notes_on_the_results": {"notes": ["Elastic constants in GPa (atoms relaxed under strains of about 1%, x along a and y in the plane of a and b): C₁₁ = 285, C₁₂ = 73.2, C₁₃ = 148, C₂₂ = 361, C₂₃ = 56.1, C₃₃ = 256, C₄₄ = 65.8, C₅₅ = 147, C₆₆ = 72.8.", "A polycrystal, by Hill's mean: bulk modulus 161 GPa, shear modulus 91.8 GPa, Young's modulus 231 GPa, Poisson's ratio 0.26."]}, "run_times": {"this_calculation": ["The learned potential PET-OMat, finite-difference Hessian to precondition DFT's relaxation, 7 runs (20 atoms): 10 to 16 s each on 4 vCPUs (AMD EPYC), summing to 88 s.", "VASP, vdW-DF3-opt2 relaxation in a fixed cell for the elastic constants, 7 runs (20 atoms, 968 k-points, spin-polarised): from 45 min (3 steps) to 2.3 h (4 steps) on 32 vCPUs, summing to 11 h.", "VASP, vdW-DF3-opt2 single point for the elastic constants (20 atoms, 968 k-points, spin-polarised): 21 min on 32 vCPUs (AMD EPYC).", "Together these used 369 vCPU-hours."]}}